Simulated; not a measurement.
{"formula": "Ca2Co2As2N", "space_group": "C2/m", "property": "Bader charges", "method": {"name": "r²SCAN, with Bader's analysis of the density", "program": "our DFT code", "known_error": "In our tests on over 100 crystals, our DFT code's and VASP's mean charges of an element differed by 0.01 e in the median, and by about 0.3 e at most, in perchlorates, where our DFT code's match a calculation with all the electrons."}, "notes": ["A Bader charge is not an oxidation state: in a salt it's usually smaller, and in an alloy it also counts how the atoms share the space.", "Our own script averages the atoms' charges, and gives any maximum of the density on a bond between two like atoms of a non-metal or metalloid to those atoms.", "Electrons between the atoms, as in an electride, count as an atom's unless the density has a maximum there.", "The remaining notes are on the crystal's structure and ground state.", "A non-collinear magnetic order, of which none was calculated, may be lower.", "r²SCAN can give a metal moments that are too large, or that the real one lacks, and can choose the wrong order."], "caution": "The crystal's structure or ground state is in some doubt; see the notes after the results.", "structure": {"cell": {"a": 10.981, "b": 3.791, "c": 6.823, "beta": 123.73}, "sites": [["Ca", "4i", 0.4456, 0, 0.7101], ["Co", "4i", 0.1809, 0, 0.0633], ["As", "4i", 0.1789, 0, 0.7166], ["N", "2a", 0, 0, 0]], "relaxed_in": "r²SCAN", "starting_structure": "a calculated one from the Alexandria database"}, "values": {"mean_charges_e": {"Ca": 1.43, "Co": 0.36, "As": -1.05, "N": -1.47}, "mean_basin_volumes_Å3": {"Ca": 13.1, "Co": 12.6, "As": 26.3, "N": 14.1}}, "ground_state": {"method": "r²SCAN", "program": "our DFT code", "energy_above_hull_meV_per_atom": 9, "magnetic_order": "antiferromagnetic"}, "notes_on_the_results": {"notes": ["The remaining notes are on the crystal's structure and ground state.", "In its magnetic order, a distortion strains the crystal by up to 0.8% and shifts atoms by up to 0.04 Å, which is averaged out in the structure that is given."]}, "run_times": {"this_property": ["Our DFT code, r²SCAN single point with Bader charges (14 atoms, 576 k-points, spin-polarised): 2.1 min on 16 vCPUs (AMD EPYC)."]}}